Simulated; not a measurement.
{"material": "amorphous HfSiO₄", "defect": "interstitial Fe", "method": "These results are calculated by density functional theory, in the hybrid HSE06 unless a key names another functional. The film is modelled by 6 periodic cells, with no surface, which were chosen from 8 for a low energy, a wide gap and few dangling bonds. First the learned potential PET-MAD-S 1.6 quenched them from the melt at about 70 K/ps, with springs to keep hot anions from pairing. r²SCAN then aged each by keeping whichever of over 100 local disturbances lowered it, and r²SCAN+rVV10 relaxed it to zero stress. Plain r²SCAN then relaxed its atoms once more. Each site is a random hollow of a cell. The film only relaxes about the defect, and isn't melted or annealed with it, so an impurity that was there during growth may be bonded otherwise. The search can move the defect by a bond or more, and to another place at each charge. Our plane-wave PAW DFT code relaxed each charge at fixed volume and spin, first in r²SCAN (500 eV) from distorted starts and from the neighbouring charges' structures, and then in HSE06 (450 eV) from the best of those, at Γ. Spin–orbit coupling and zero-point motion are left out. Charged cells have Kumagai and Oba's correction, and vertical levels that of Gake et al., both in our own code, with the film's dielectric constants from perturbation theory in r²SCAN, at Γ in one to three of its cells.", "known_error": "In our tests, mostly on vacancies, H and main-group guests in oxides and nitrides, a site's thermodynamic level in HSE06 moved by 0.05 eV in VASP at the same structures (root mean square), by 0.2 in a cell four times as large, and by 0.2 with 60% more starts, which moved a mean of six sites by 0.1. Most hardly moved, and a few by 1 eV or more. Those starts moved HSE06's vertical levels by 0.4 eV, and formation energies in both HSE06 and r²SCAN by 0.2, apart from two sites in Si₃N₄. Where we compared them, HSE06's gaps of such cells lay from about 1.5 eV under measured ones (SiO₂ and AlN) to about 1 over (Nb₂O₅), so whether a level near an edge is in a real film's gap isn't settled.", "check_against_measurements": "In HSE06, eleven vertical levels in amorphous oxides were 0.9 eV from measured absorption, photoemission and detrapping energies (root mean square), which misses our bar of 0.6, though an absorption also has the attraction that these leave out. The error in a change was 1.2 eV, against 2.1 for predicting none. HSE06's thermodynamic levels in two silicate glasses failed against redox potentials in melts: under 80% of pairs were in order, and changes were worse than predicting none. A melt compensates each charge and these cells don't, and the errors follow the defect's charge, by about 1 eV for each unit.", "definitions": "A level is the Fermi level at which two relaxed charges are equal in energy, whatever barrier lies between them. A vertical level keeps the atoms of its first charge, and has no attraction between electron and hole. Each method's edges are its own highest filled and lowest empty levels of the same cell with nothing added. They can be tail states, and they and the film's own traps can lie on the miscoordinated atoms that a fast quench leaves. U is the level at which a charge gains an electron less that at which it loses one. It is given only at sites where every carrier is on or beside the defect, and the spin on the Fe changes in both steps with no bond between anions made or broken, so its mean needn't be the difference of the mean levels. A carrier counts as spread if under about half of it lies in a sphere of 15 atoms' volume. So small a cell can't hold a shallow, hydrogen-like state. A state with no unpaired electron is spin-restricted. Each method has its own state of each charge, which is the lowest that it found, except that one with a spread carrier has to be 0.7 eV lower to count, and one with a carrier trapped elsewhere 0.5 eV. Charges that weren't tried can be lower, as the film itself can trap further carriers. A bond is any contact within 0.45 Å of the covalent radii's sum that no third atom bridges at over 80°. Formation energies have the Fermi level at the method's own valence edge, and exchange atoms with bcc Fe. They leave out what the glass itself gained, where undoing the defect shows a gain. If the Fe held all the change, its formal valence would be the charge. An atom's spin or share is that in its Voronoi cell.", "charges_tried": ["+3", "+2", "+1", "0"], "charges_left_out_as_too_large_for_the_cell": ["+4"], "site": "4 of 6", "place_angstrom": [4.36, 9.7, 9.82], "the_host_cells_atoms_by_number_of_bonds_in_r2scan": {"Hf": {"5": 4, "6": 9, "7": 5}, "O": {"2": 37, "3": 33, "4": 2}, "Si": {"4": 18}}, "structure_before_relaxing_made_from_the_r2scan_host": {"lattice_angstrom": [[11.671, 0.136, -0.065], [0.136, 11.793, 0.113], [-0.066, 0.114, 11.023]], "positions_angstrom": {"Hf1": [11.41, 11.2, 8.56], "Hf2": [4.65, 9.94, 5.41], "Hf3": [6.62, 8.73, 2.95], "Hf4": [5.67, 0.86, 3.98], "Hf5": [9.27, 8.8, 1.05], "Hf6": [10.23, 3.2, 1.16], "Hf7": [3.83, 8.27, 1.97], "Hf8": [5.29, 6.45, 5.55], "Hf9": [5.61, 5.52, 9.22], "Hf10": [6.31, 8.98, 8.08], "Hf11": [10.28, 2.3, 8.36], "Hf12": [6.39, 11.01, 0.47], "Hf13": [8.24, 10.66, 5.15], "Hf14": [5.71, 2.35, 0.66], "Hf15": [7.97, 11.83, 8.65], "Hf16": [9.15, 7.39, 5.7], "Hf17": [7.79, 4.68, 6.71], "Hf18": [9.25, 2.15, 4.93], "O19": [7.54, 10.64, 6.95], "O20": [0.67, 1.09, 8.43], "O21": [11.48, 3.58, 7.49], "O22": [1.17, 6.86, 9.68], "O23": [1.81, 2.32, 6.34], "O24": [0.93, 4.69, 5.54], "O25": [10.71, 7.82, 8.32], "O26": [3.38, 10.98, 4.02], "O27": [9.76, 3.53, 10.1], "O28": [8.96, 8.13, 10.3], "O29": [9.8, 1.26, 1.34], "O30": [9.29, 5.88, 3.7], "O31": [0.27, 10.84, 6.74], "O32": [4.72, 10.29, 7.57], "O33": [9.98, 5.2, 1.3], "O34": [6.14, 0.87, 2.03], "O35": [3.28, 0.73, 7.89], "O36": [2.2, 9.01, 2.75], "O37": [5.1, 0.8, 10.74], "O38": [0.75, 9.47, 9.25], "O39": [7.55, 3.04, 0.27], "O40": [1.28, 7.79, 7.23], "O41": [2.63, 3.85, 2.88], "O42": [7.49, 4.55, 8.91], "O43": [5.82, 8.44, 6.19], "O44": [0.48, 3.04, 1.47], "O45": [7.77, 3.82, 4.8], "O46": [8.24, 8.19, 7.69], "O47": [6.71, 10.28, 9.63], "O48": [8.19, 11.91, 10.83], "O49": [2.85, 3.02, 0.34], "O50": [10.01, 11.86, 4.85], "O51": [3.21, 7.4, 0.32], "O52": [4.95, 3.49, 9.88], "O53": [6.02, 0.78, 8.04], "O54": [11.15, 2.63, 5.03], "O55": [9.58, 10.19, 8.83], "O56": [1.72, 5.28, 0.78], "O57": [2.62, 9.2, 5.48], "O58": [9.0, 2.96, 6.75], "O59": [11.02, 7.04, 5.2], "O60": [4.76, 8.36, 3.94], "O61": [8.16, 2.05, 8.95], "O62": [5.77, 5.23, 7.15], "O63": [3.35, 5.34, 9.81], "O64": [4.64, 2.51, 4.15], "O65": [10.49, 0.72, 9.95], "O66": [5.55, 7.44, 8.97], "O67": [5.17, 9.63, 1.46], "O68": [9.67, 0.57, 7.51], "O69": [6.45, 5.68, 0.0], "O70": [5.45, 6.95, 2.13], "O71": [7.2, 4.95, 2.42], "O72": [1.85, 6.92, 4.72], "O73": [10.32, 10.45, 0.78], "O74": [4.59, 5.15, 4.21], "O75": [0.56, 10.4, 4.23], "O76": [7.75, 9.99, 1.79], "O77": [9.26, 3.27, 3.03], "O78": [0.17, 5.55, 3.18], "O79": [9.28, 5.81, 6.89], "O80": [6.27, 10.54, 4.17], "O81": [7.31, 6.32, 5.37], "O82": [7.77, 7.42, 1.72], "O83": [2.49, 3.04, 8.75], "O84": [10.49, 7.73, 2.14], "O85": [10.0, 9.55, 5.61], "O86": [8.04, 8.71, 4.37], "O87": [7.51, 0.94, 4.7], "O88": [4.97, 3.69, 1.9], "O89": [4.8, 0.22, 5.76], "O90": [3.67, 6.99, 6.59], "Si91": [9.37, 8.56, 8.81], "Si92": [6.72, 6.18, 1.47], "Si93": [3.33, 3.66, 9.94], "Si94": [0.61, 7.98, 8.66], "Si95": [10.43, 6.18, 2.49], "Si96": [9.82, 11.92, 0.34], "Si97": [11.12, 10.73, 5.34], "Si98": [4.7, 0.16, 7.4], "Si99": [4.22, 3.85, 3.33], "Si100": [2.11, 9.98, 4.02], "Si101": [0.49, 3.26, 6.1], "Si102": [2.05, 1.76, 7.84], "Si103": [0.53, 5.99, 4.7], "Si104": [2.3, 6.34, 10.68], "Si105": [8.12, 3.38, 9.85], "Si106": [1.89, 3.8, 1.45], "Si107": [8.33, 4.56, 3.47], "Si108": [2.34, 7.66, 6.06], "Fe109": [4.36, 9.7, 9.82]}}, "gap_in_hse06_ev": 5.93, "gap_in_r2scan_ev": 4.77, "levels": [{"charges": "+3/+2", "above_valence_edge_in_hse06_ev": 1.6, "below_conduction_edge_in_hse06_ev": 4.34, "above_valence_edge_in_r2scan_ev": 1.07}, {"charges": "+2/+1", "above_valence_edge_in_hse06_ev": 4.11, "below_conduction_edge_in_hse06_ev": 1.82, "above_valence_edge_in_r2scan_ev": 3.01}, {"charges": "+1/0", "above_valence_edge_in_hse06_ev": 5.0, "below_conduction_edge_in_hse06_ev": 0.93, "above_valence_edge_in_r2scan_ev": 4.0}], "vertical_levels": [{"from_charge": "+3", "to_charge": "+2", "above_valence_edge_in_hse06_ev": 3.0, "below_conduction_edge_in_hse06_ev": 2.94}, {"from_charge": "+2", "to_charge": "+3", "above_valence_edge_in_hse06_ev": -0.15, "below_conduction_edge_in_hse06_ev": 6.09, "notes_on_hse06": ["Here it lies within the valence band."]}, {"from_charge": "+2", "to_charge": "+1", "above_valence_edge_in_hse06_ev": 5.32, "below_conduction_edge_in_hse06_ev": 0.61}, {"from_charge": "+1", "to_charge": "+2", "above_valence_edge_in_hse06_ev": 2.43, "below_conduction_edge_in_hse06_ev": 3.51}, {"from_charge": "0", "to_charge": "+1", "above_valence_edge_in_hse06_ev": 3.31, "below_conduction_edge_in_hse06_ev": 2.63}], "u_by_charge_in_hse06_ev": {"+2": 2.52, "+1": 0.89}, "states_in_hse06": [{"charge": "+3", "unpaired_electrons": 5, "carriers": "on or beside the defect", "lowest_of_the_charges_tried_at_fermi_levels": "below 1.60 eV", "formation_energy_in_r2scan_ev": -4.66, "correction_included_in_hse06_ev": 1.86, "bonds_of_the_added_Fe": "O at 1.89, O at 1.97, O at 1.99, O at 1.99, O at 2.04 Å", "atoms_with_most_spin": [{"atom": "Fe109", "spin": 4.25}, {"atom": "O82", "spin": 0.18, "from_the_added_atom_angstrom": 1.9, "bonds": "Fe at 1.89, Hf at 2.07, Hf at 2.11 Å"}, {"atom": "O47", "spin": 0.16, "from_the_added_atom_angstrom": 2.0, "bonds": "Fe at 1.99, Hf at 2.16, Hf at 2.16 Å"}, {"atom": "O66", "spin": 0.13, "from_the_added_atom_angstrom": 2.0, "bonds": "Fe at 1.97, Hf at 2.03, Hf at 2.05 Å"}], "other_minima": [{"uncorrected_energy_over_this_in_hse06_ev": 0.56, "unpaired_electrons": 3}], "unpaired_electrons_tried_in_either_method": [1, 3, 5], "starts": {"HSE06": 2, "r²SCAN": 17}, "largest_force_ev_per_angstrom": 0.02, "relaxed_positions_of_atoms_that_moved_over_0.15_angstrom": {"Hf9": [5.52, 5.37, 9.1], "Hf10": [6.38, 9.07, 7.92], "Hf14": [5.42, 2.21, 0.86], "Hf15": [8.15, 11.89, 8.57], "O22": [1.31, 6.97, 9.72], "O25": [10.77, 7.82, 8.47], "O27": [9.57, 3.51, 10.21], "O29": [9.62, 1.29, 1.24], "O34": [6.24, 0.69, 1.99], "O37": [5.0, 0.75, 10.84], "O39": [7.2, 2.94, 0.27], "O44": [0.51, 2.86, 1.42], "O47": [6.55, 9.67, 9.99], "O48": [8.14, 11.73, 10.7], "O49": [3.04, 2.93, 0.45], "O51": [3.27, 7.17, 0.52], "O53": [6.04, 0.53, 8.2], "O56": [1.62, 5.08, 0.61], "O64": [4.8, 2.46, 3.12], "O65": [10.36, 0.75, 9.85], "O66": [6.0, 7.33, 8.94], "O69": [6.27, 5.85, 0.0], "O70": [5.46, 6.89, 2.32], "O74": [4.59, 4.97, 4.3], "O76": [7.83, 10.1, 1.94], "O82": [7.6, 7.72, 1.36], "O88": [4.86, 4.43, 1.67], "Si92": [6.04, 5.58, 1.58], "Si99": [4.17, 3.98, 3.14], "Si105": [7.94, 3.3, 9.94], "Fe109": [6.94, 7.81, 10.59]}}, {"charge": "+2", "unpaired_electrons": 4, "carriers": "on or beside the defect", "lowest_of_the_charges_tried_at_fermi_levels": "above 1.60 eV and below 4.11 eV", "formation_energy_in_r2scan_ev": -3.59, "correction_included_in_hse06_ev": 0.93, "bonds_of_the_added_Fe": "O at 1.92, O at 1.96, O at 2.10, O at 2.31 Å", "atoms_with_most_spin": [{"atom": "Fe109", "spin": 3.71}], "unpaired_electrons_tried_in_either_method": [0, 2, 4], "starts": {"HSE06": 1, "r²SCAN": 22}, "largest_force_ev_per_angstrom": 0.035, "relaxed_positions_of_atoms_that_moved_over_0.15_angstrom": {"Hf1": [11.41, 11.18, 8.33], "Hf2": [4.5, 9.95, 5.41], "Hf3": [6.4, 8.81, 2.8], "Hf5": [9.27, 8.92, 1.18], "Hf7": [3.43, 6.99, 2.9], "Hf8": [5.4, 6.57, 5.61], "Hf13": [8.11, 10.58, 5.09], "Hf16": [9.24, 7.36, 5.28], "Hf17": [7.95, 4.86, 6.77], "Hf18": [9.22, 1.96, 5.33], "O22": [1.31, 7.14, 9.85], "O24": [0.75, 4.59, 5.4], "O25": [10.69, 7.82, 8.54], "O26": [3.18, 10.73, 4.02], "O28": [8.93, 8.35, 10.43], "O29": [9.86, 1.25, 1.16], "O30": [9.44, 5.8, 3.68], "O31": [0.17, 10.82, 6.51], "O36": [2.23, 8.52, 2.9], "O37": [5.2, 0.91, 10.66], "O38": [0.84, 9.53, 8.95], "O40": [1.21, 7.45, 7.26], "O41": [2.69, 4.17, 2.76], "O44": [0.58, 2.86, 1.6], "O45": [7.95, 3.79, 4.91], "O46": [8.07, 8.14, 7.97], "O50": [9.89, 11.71, 4.71], "O51": [3.21, 6.99, 0.8], "O53": [6.03, 0.82, 7.86], "O54": [11.1, 2.45, 5.2], "O55": [9.58, 10.23, 8.67], "O56": [1.47, 5.06, 0.56], "O57": [2.51, 8.99, 5.56], "O58": [9.08, 3.18, 6.95], "O59": [11.2, 7.16, 4.99], "O60": [4.69, 8.14, 4.06], "O62": [5.95, 5.46, 7.26], "O64": [4.65, 2.68, 4.18], "O65": [10.47, 0.65, 9.75], "O66": [5.36, 7.58, 9.3], "O67": [5.31, 9.55, 1.15], "O68": [9.56, 0.76, 7.23], "O72": [2.06, 6.64, 4.73], "O74": [4.46, 5.41, 4.06], "O75": [0.43, 10.07, 4.08], "O78": [0.32, 5.62, 3.02], "O79": [9.4, 6.07, 6.75], "O80": [6.07, 10.55, 4.14], "O85": [9.88, 9.41, 5.51], "O86": [7.87, 8.71, 4.25], "O88": [5.05, 3.83, 1.91], "O89": [4.61, 0.24, 5.67], "O90": [3.7, 6.85, 6.69], "Si97": [11.01, 10.58, 5.15], "Si100": [1.99, 9.66, 4.02], "Si107": [8.44, 4.47, 3.52], "Si108": [2.36, 7.46, 6.17], "Fe109": [4.81, 8.14, 11.09]}}, {"charge": "+1", "unpaired_electrons": 3, "carriers": "on or beside the defect", "lowest_of_the_charges_tried_at_fermi_levels": "above 4.11 eV and below 5.00 eV", "formation_energy_in_r2scan_ev": -0.58, "correction_included_in_hse06_ev": 0.31, "bonds_of_the_added_Fe": "O at 1.91, O at 1.94, O at 2.41 Å", "atoms_with_most_spin": [{"atom": "Fe109", "spin": 3.1}], "other_minima": [{"uncorrected_energy_over_this_in_hse06_ev": 0.07, "unpaired_electrons": 3}], "unpaired_electrons_tried_in_either_method": [1, 3, 5], "starts": {"HSE06": 2, "r²SCAN": 20}, "largest_force_ev_per_angstrom": 0.03, "relaxed_positions_of_atoms_that_moved_over_0.15_angstrom": {"Hf1": [11.43, 11.19, 8.34], "Hf3": [6.39, 8.81, 2.77], "Hf4": [5.65, 1.02, 4.08], "Hf7": [3.44, 7.07, 2.85], "Hf12": [6.38, 10.91, 0.26], "Hf13": [8.12, 10.61, 5.04], "Hf15": [7.97, 11.89, 8.49], "Hf16": [9.2, 7.39, 5.31], "Hf17": [7.91, 4.86, 6.77], "Hf18": [9.25, 2.01, 5.28], "O22": [1.31, 7.1, 9.83], "O24": [0.8, 4.64, 5.44], "O25": [10.69, 7.82, 8.53], "O26": [3.19, 10.79, 4.04], "O28": [8.88, 8.35, 10.35], "O29": [9.81, 1.22, 1.16], "O31": [0.18, 10.82, 6.53], "O34": [6.04, 1.09, 2.18], "O36": [2.23, 8.61, 2.89], "O38": [0.83, 9.53, 8.98], "O40": [1.2, 7.5, 7.24], "O41": [2.61, 4.0, 2.79], "O44": [0.5, 2.84, 1.56], "O45": [7.91, 3.81, 4.92], "O46": [8.1, 8.17, 7.86], "O47": [6.76, 10.42, 9.39], "O48": [8.21, 11.83, 10.68], "O50": [9.92, 11.75, 4.7], "O51": [3.17, 6.98, 0.83], "O53": [6.02, 0.86, 7.86], "O54": [11.13, 2.51, 5.16], "O55": [9.61, 10.23, 8.62], "O56": [1.46, 5.04, 0.57], "O57": [2.52, 9.04, 5.55], "O58": [9.09, 3.2, 6.92], "O59": [11.15, 7.15, 4.99], "O60": [4.69, 8.19, 4.06], "O62": [5.9, 5.46, 7.25], "O64": [4.68, 2.76, 4.23], "O65": [10.45, 0.65, 9.75], "O66": [5.35, 7.55, 9.24], "O67": [5.18, 9.59, 1.28], "O68": [9.61, 0.78, 7.21], "O72": [2.01, 6.72, 4.7], "O74": [4.37, 5.43, 4.02], "O75": [0.45, 10.12, 4.08], "O78": [0.27, 5.59, 3.04], "O79": [9.37, 6.06, 6.75], "O80": [6.1, 10.59, 4.14], "O85": [9.89, 9.45, 5.49], "O86": [7.88, 8.73, 4.22], "O89": [4.58, 0.27, 5.69], "O90": [3.67, 6.85, 6.66], "Si96": [9.82, 11.86, 0.19], "Si97": [11.02, 10.61, 5.16], "Si100": [2.01, 9.72, 4.02], "Si104": [2.25, 6.26, 10.79], "Si108": [2.34, 7.5, 6.14], "Fe109": [4.87, 8.43, 10.89]}}, {"charge": "0", "unpaired_electrons": 2, "carriers": "on or beside the defect", "lowest_of_the_charges_tried_at_fermi_levels": "above 5.00 eV", "formation_energy_in_r2scan_ev": 3.42, "bonds_of_the_added_Fe": "O at 2.00, O at 2.02, O at 2.23 Å", "atoms_with_most_spin": [{"atom": "Fe109", "spin": 2.57}, {"atom": "Hf12", "spin": -0.25, "from_the_added_atom_angstrom": 2.8, "bonds": "O at 1.94, O at 2.08, O at 2.15, O at 2.18, O at 2.23, O at 2.63 Å"}], "other_minima": [{"uncorrected_energy_over_this_in_hse06_ev": 0.06, "unpaired_electrons": 4}, {"uncorrected_energy_over_this_in_hse06_ev": 0.13, "unpaired_electrons": 2}], "unpaired_electrons_tried_in_either_method": [0, 2, 4], "starts": {"HSE06": 3, "r²SCAN": 23}, "largest_force_ev_per_angstrom": 0.029, "relaxed_positions_of_atoms_that_moved_over_0.15_angstrom": {"Hf7": [3.76, 8.11, 2.14], "Hf12": [6.33, 10.87, 0.27], "O47": [6.96, 10.33, 9.45], "O51": [3.21, 7.25, 0.4], "O66": [5.4, 7.48, 9.13], "O67": [5.03, 9.48, 1.44], "O76": [7.65, 9.94, 1.69], "Fe109": [4.88, 8.58, 10.72]}}]}